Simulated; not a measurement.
{"formula": "CsNaAgBr3", "space_group": "P2_1/m", "property": "orbital make-up of the electronic states", "method": {"name": "r²SCAN+rVV10, with Löwdin's projections of the states", "program": "our DFT code", "known_error": "In our tests on 61 crystals, our DFT code and VASP agreed within 0.05 eV on a centre and 1 point on a share nine times in ten, but another choice of orbitals often changes a share by 10 to 60% of itself, and typically moves a centre by 0.1 eV, or by 0.3 for an early metal's d and 0.7 for a metal's p."}, "notes": ["Our DFT code projects the states on free atoms' orbitals, made orthogonal by Löwdin's method, and our own script averages over energy, so counts and shares are approximate.", "A shell's centre is the mean energy of the middle 80% of its filled states, over all its element's atoms, and its marks are the means around their 10% and 90% points. Its count includes its share of the bonds, so a formally empty shell has one too.", "Energies are from the valence-band top, and states are counted down to −12 eV, or −17 for Cs 5p and Br 4p. A shell may have gaps between its marks, so its centre is a mean and needn't be a level. Weight in a distant band can pull a mark far out, and the centre too.", "The shares of the highest filled and the lowest empty state are means over any states that are degenerate with them. Those within 0.3 eV can differ, since a flatter band nearby can outweigh that state.", "The empty d shell of Cs isn't projected on, so the other atoms' shares take in part of that weight.", "These states are calculated without spin–orbit coupling, which would split Br 4p and Cs 5p.", "The remaining notes are on the crystal's structure and ground state.", "r²SCAN+rVV10 puts Cu's and Ag's filled d levels too high, so such a compound's gap is typically 1 to 2 eV too narrow, and can close."], "caution": "Some of these results are doubtful; see the notes after them.", "values": {"filled_shells": {"Cs 5p": {"electrons_per_atom": 6.0, "centre_eV": -6.89, "lower_mark_eV": -7.1, "upper_mark_eV": -6.7}, "Ag 4d": {"electrons_per_atom": 9.9, "centre_eV": -2.25, "lower_mark_eV": -3.5, "upper_mark_eV": -0.5}, "Br 4p": {"electrons_per_atom": 5.7, "centre_eV": -1.3, "lower_mark_eV": -3.3, "upper_mark_eV": -0.3}}, "shares_within_0.3_eV_of_the_valence_band_top_percent": {"Br 4p": 71, "Ag 4d": 27, "the rest": 2}, "shares_within_0.3_eV_of_the_conduction_band_bottom_percent": {"Br 4p": 22, "the rest": 77}, "shares_of_the_highest_filled_state_percent": {"Br 4p": 69, "Ag 4d": 30, "the rest": 1}, "shares_of_the_lowest_empty_state_percent": {"Br 4p": 18, "the rest": 81}}, "structure": {"cell": {"a": 9.264, "b": 4.419, "c": 10.129, "beta": 108.96}, "sites": [["Cs", "2e", 0.2187, 0.25, 0.2434], ["Na", "2e", 0.6618, 0.25, 0.1304], ["Ag", "2e", 0.0823, 0.25, 0.5943], ["Br", "2e", 0.1097, 0.25, 0.8638], ["Br", "2e", 0.5259, 0.25, 0.8322], ["Br", "2e", 0.7699, 0.25, 0.459]], "relaxed_in": "r²SCAN+rVV10", "starting_structure": "a calculated one from the Alexandria database"}, "ground_state": {"method": "r²SCAN+rVV10", "program": "our DFT code", "energy_above_hull_meV_per_atom": 35, "magnetic_order": "none"}, "notes_on_the_results": {"notes": ["The highest energy at which Cs 5p holds most of the states is −6.63 eV, and the next band begins 2.85 eV above that.", "The rest of the states lies in shells that aren't named, such as most elements' outer s, or in no orbital, as between the atoms. At the conduction-band bottom it is so large that the named shells are a poor description. Most metals' empty p shells aren't projected on, so their neighbours' counts and shares take in part of that weight."]}, "run_times": {"this_property": ["Our DFT code, r²SCAN+rVV10 single point with density of states (12 atoms, 54 k-points, 546-point k-mesh for the density of states): 49 s on 16 vCPUs (Intel Xeon)."]}}